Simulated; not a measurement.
{"material": "amorphous SiO₂/largely crystalline HfO₂ with an oxide layer of 50% Hg and 50% Ta", "family": "dipole layers between amorphous silica and largely crystalline hafnia", "design": {"dopant": "Hg", "codopant": "Ta", "share": 50}, "added_cations_1e14_per_cm2": {"Hg": 3.63, "Ta": 3.63}, "method": "Learned potentials made this structure. NEP89 quenched the two films, and PET-MAD relaxed them, and then, with every mass set to 25 u, melted the middle of the stack at 5000 K, held it at 3200 K for 4.5 ps, cooled it to 1400 K in 9 ps and then to 100 K, and relaxed it. r²SCAN at 500 eV (PAW, Γ point, dipole correction) then relaxed it for up to 12 steps, towards 0.12 eV/Å. Atoms tagged 0 stayed where the potentials put them, and those tagged 2 moved as one body. The undoped stacks' and crystalline oxides' values were calculated beforehand in the DFT code, with the same PAW files. A threshold shift is the vacuum step of a blank, which is the same stack with a layer of HfO₂, less this stack's.", "check_against_measurements": "This method missed its check: for six elements, differences between mean shifts were 0.32 V off, where 0.25 was allowed and predicting no change gives 0.44. That supports a large change's direction, and not its size. The other quantities are unchecked. No measured shift was compared for Hg.", "limits": "There is no silicon channel, gate metal or fixed charge, and the layer was put at the interface by hand. The potentials have no explicit long-range electrostatics. PET-MAD's energies favour large dipoles more than r²SCAN's do, so it probably exaggerates differences between layers. The slab's free faces can set its gap. The melt's height is fixed by an assumed volume for each oxide, which the added thickness mostly repeats.", "note": "This is one small glass. Its step scatters from glass to glass by 0.6 to 1.2 V, depending on the layer, so only the mean of many is a prediction. A state's shares are as the DFT code divides it among the atoms, and another division would give other shares.", "zero_of_the_shifts": "The blank only adds HfO₂ to HfO₂, which should shift nothing, yet its vacuum step lies 0.26 ± 0.05 V from that of the stack with no layer, for an unknown cause. So the zero of these shifts is unsure by about that much, and those from the blank were mostly more negative than the measured ones.", "r2SCAN": {"vacuum_step_hafnia_less_silica_eV": -1.561, "slab_gap_eV": 3.099, "highest_filled_state_shares": {"O": 0.93, "Si": 0.0, "Hf": 0.04, "Hg": 0.03, "Ta": 0.0}, "lowest_empty_state_shares": {"O": 0.51, "Si": 0.01, "Hf": 0.09, "Hg": 0.37, "Ta": 0.02}, "threshold_shift_V": -0.825, "largest_force_left_eV_per_angstrom": 0.051, "dopants": {"Hg": {"effective_coordination_number": 2.25, "oxygen_bond_angstrom": 2.08, "share_of_its_oxygens_on_Si": 0.11, "share_of_its_oxygens_on_Hf": 0.78}, "Ta": {"effective_coordination_number": 4.69, "oxygen_bond_angstrom": 1.923, "share_of_its_oxygens_on_Si": 0.5, "share_of_its_oxygens_on_Hf": 0.5}}, "Si_O_Si_bridges": 40, "oxygens_on_one_Si": 16, "O_O_bonds": 0}, "structure_from_the_learned_potentials": {"cell_angstrom": [10.5, 10.5, 30.0], "elements": "O Si Si Si O O O Si O O O Si Si O Si O Si Si Si O Si O O Si O O O Si Si O O O O O Si O O Si O O Si O O O O Si O O Si O O O O Si O Si O O O Si Si O O Si O O O O O O O O Hf O O Hf O O O O Hf O O Hf Hf O Hf O O O Hf O Hf O O O O O Hf O Hf O O O Hf O O Hf O O Hf Hf O O Hf O O O O Hf Hf O O O O Hf O Hf O O Hf O O O Hf O O O Hf O Hf O O Hf O Hg O Ta O O O O O Hg Ta O O Ta O Ta O Hg O O Hg O", "tags": "1110001111100100011011100101100111000101100000110010101100000111001000012121221112122112221111122121211122121111212222112211112222121122222211211111111111111111111111", "positions_angstrom": [[4.187, 2.481, 12.36], [4.349, 3.926, 11.695], [6.346, 7.449, 9.475], [1.159, 3.825, 6.246], [6.919, 7.622, 6.262], [6.469, 1.469, 6.483], [10.217, 4.187, 10.184], [8.472, 3.135, 12.308], [3.792, 0.39, 13.95], [3.93, 0.11, 11.367], [6.625, 6.625, 13.343], [8.874, 3.632, 6.571], [10.361, 4.846, 8.747], [7.11, 0.567, 15.495], [3.841, 4.795, 6.05], [1.033, 4.197, 7.833], [7.846, 0.888, 7.161], [8.304, 0.967, 10.245], [3.974, 9.298, 10.388], [4.77, 3.497, 5.651], [6.898, 5.662, 12.06], [9.891, 1.092, 10.107], [5.347, 8.906, 14.76], [8.081, 8.376, 7.146], [1.217, 0.791, 8.483], [8.266, 4.755, 12.225], [1.856, 8.238, 7.664], [6.828, 9.591, 14.914], [0.488, 10.497, 9.666], [8.982, 2.022, 6.865], [10.392, 9.069, 9.115], [3.318, 4.994, 12.303], [5.417, 8.551, 10.219], [9.835, 8.393, 12.261], [2.26, 1.358, 7.38], [3.602, 4.779, 7.649], [3.718, 9.927, 8.873], [8.86, 9.649, 12.488], [2.317, 4.683, 5.458], [7.812, 2.299, 11.069], [0.302, 1.654, 13.215], [7.567, 8.204, 8.705], [1.594, 2.268, 6.231], [10.159, 4.002, 5.62], [4.715, 6.122, 5.728], [6.066, 3.047, 6.534], [5.814, 4.47, 12.012], [2.981, 8.169, 11.029], [0.318, 7.854, 8.139], [0.245, 6.421, 8.913], [1.247, 10.087, 11.011], [8.157, 9.908, 6.604], [1.81, 1.457, 12.729], [4.162, 3.597, 8.591], [10.09, 2.862, 12.394], [3.413, 1.082, 12.565], [7.372, 3.883, 6.01], [3.384, 2.216, 8.192], [7.768, 0.681, 8.746], [3.17, 9.232, 7.497], [5.41, 7.195, 6.738], [4.041, 3.904, 10.129], [6.912, 6.464, 10.647], [0.674, 0.608, 17.081], [5.585, 6.609, 8.253], [2.811, 0.039, 6.604], [4.242, 0.393, 16.709], [9.612, 7.793, 7.018], [8.996, 4.578, 7.894], [4.389, 8.449, 6.806], [5.712, 3.369, 8.106], [7.706, 9.388, 13.585], [4.186, 0.081, 24.114], [4.468, 1.296, 19.461], [5.658, 0.082, 22.729], [2.992, 7.351, 20.351], [2.893, 8.839, 24.486], [8.178, 7.081, 22.535], [9.46, 5.767, 20.275], [4.232, 5.976, 19.37], [1.378, 8.501, 12.208], [8.181, 3.582, 22.536], [0.985, 10.411, 18.486], [4.186, 3.582, 24.117], [6.77, 5.335, 23.02], [6.893, 10.025, 18.474], [1.146, 3.885, 16.21], [5.653, 7.083, 22.727], [0.087, 1.831, 24.537], [0.086, 8.833, 24.539], [0.559, 10.444, 20.356], [1.765, 5.407, 20.9], [3.274, 6.349, 17.367], [9.42, 9.131, 19.653], [6.784, 1.834, 20.839], [2.932, 0.083, 22.528], [5.334, 8.831, 24.542], [1.538, 8.841, 20.911], [9.438, 3.582, 24.117], [7.677, 7.302, 18.696], [1.519, 5.336, 23.015], [0.97, 2.174, 17.243], [6.808, 5.391, 20.855], [2.985, 4.197, 17.325], [1.523, 1.834, 23.013], [0.402, 7.085, 22.724], [9.547, 2.966, 20.014], [6.773, 1.832, 23.022], [1.937, 8.788, 14.087], [1.354, 1.671, 20.888], [8.426, 9.071, 17.735], [7.737, 3.502, 20.366], [5.658, 3.583, 22.73], [9.55, 0.244, 16.713], [1.522, 8.834, 23.012], [0.407, 0.084, 22.723], [0.084, 5.333, 24.539], [5.331, 5.333, 24.542], [7.361, 5.701, 15.707], [0.328, 4.485, 19.862], [9.436, 7.083, 24.116], [8.184, 0.076, 22.536], [4.389, 6.018, 14.697], [2.272, 3.775, 14.476], [4.358, 8.802, 20.07], [8.538, 7.548, 20.539], [2.93, 3.584, 22.532], [9.441, 0.08, 24.116], [8.144, 5.335, 24.49], [8.147, 1.834, 24.491], [8.967, 5.318, 16.854], [2.89, 5.338, 24.486], [5.365, 6.524, 17.083], [6.942, 8.761, 20.952], [6.771, 8.832, 23.02], [2.926, 7.092, 22.53], [0.405, 3.585, 22.724], [2.894, 1.835, 24.485], [4.183, 7.084, 24.115], [5.334, 1.832, 24.542], [6.173, 5.96, 18.952], [0.196, 4.75, 17.909], [8.144, 8.832, 24.493], [5.719, 10.264, 20.039], [8.466, 3.086, 16.559], [0.499, 8.001, 15.494], [8.046, 10.166, 11.187], [2.689, 5.501, 14.04], [1.63, 10.443, 15.971], [1.927, 5.947, 15.812], [9.597, 7.386, 16.883], [7.962, 2.566, 13.767], [10.078, 4.836, 15.39], [0.451, 5.276, 11.649], [3.41, 9.785, 15.5], [7.341, 8.458, 16.002], [0.022, 2.074, 14.799], [8.626, 1.788, 15.378], [7.252, 4.38, 18.508], [6.048, 6.869, 15.209], [9.826, 0.335, 13.141], [3.711, 2.534, 20.835], [3.354, 8.149, 16.396], [2.05, 7.153, 18.643], [3.798, 2.299, 17.32], [1.29, 6.479, 13.034]]}, "structure_after_r2SCAN": {"cell_angstrom": [10.5, 10.5, 30.0], "elements": "O Si Si Si O O O Si O O O Si Si O Si O Si Si Si O Si O O Si O O O Si Si O O O O O Si O O Si O O Si O O O O Si O O Si O O O O Si O Si O O O Si Si O O Si O O O O O O O O Hf O O Hf O O O O Hf O O Hf Hf O Hf O O O Hf O Hf O O O O O Hf O Hf O O O Hf O O Hf O O Hf Hf O O Hf O O O O Hf Hf O O O O Hf O Hf O O Hf O O O Hf O O O Hf O Hf O O Hf O Hg O Ta O O O O O Hg Ta O O Ta O Ta O Hg O O Hg O", "tags": "1110001111100100011011100101100111000101100000110010101100000111001000012121221112122112221111122121211122121111212222112211112222121122222211211111111111111111111111", "positions_angstrom": [[4.239, 2.428, 12.262], [4.42, 3.897, 11.663], [6.364, 7.425, 9.468], [1.159, 3.825, 6.246], [6.919, 7.622, 6.262], [6.469, 1.469, 6.483], [10.257, 4.193, 10.19], [8.558, 3.117, 12.295], [3.948, 0.461, 13.991], [3.946, -0.022, 11.437], [6.668, 6.565, 13.293], [8.874, 3.632, 6.571], [10.361, 4.846, 8.747], [7.203, 0.54, 15.47], [3.841, 4.795, 6.05], [1.033, 4.197, 7.833], [7.846, 0.888, 7.161], [8.327, 0.954, 10.239], [3.979, 9.242, 10.363], [4.77, 3.497, 5.651], [6.966, 5.606, 12.012], [9.91, 1.084, 10.1], [5.448, 8.888, 14.737], [8.081, 8.376, 7.146], [1.217, 0.791, 8.483], [8.352, 4.737, 12.194], [1.856, 8.238, 7.664], [6.932, 9.565, 14.895], [0.502, 10.491, 9.66], [8.982, 2.022, 6.865], [10.392, 9.069, 9.115], [3.444, 4.992, 12.308], [5.428, 8.51, 10.223], [9.914, 8.378, 12.222], [2.26, 1.358, 7.38], [3.602, 4.779, 7.649], [3.718, 9.927, 8.873], [8.934, 9.628, 12.465], [2.317, 4.683, 5.458], [7.861, 2.285, 11.073], [0.372, 1.626, 13.209], [7.567, 8.204, 8.705], [1.594, 2.268, 6.231], [10.159, 4.002, 5.62], [4.715, 6.122, 5.728], [6.066, 3.047, 6.534], [5.912, 4.385, 11.946], [2.957, 8.095, 10.91], [0.318, 7.854, 8.139], [0.245, 6.421, 8.913], [1.289, 10.1, 10.991], [8.157, 9.908, 6.604], [1.887, 1.393, 12.768], [4.162, 3.597, 8.591], [10.178, 2.831, 12.366], [3.488, 1.044, 12.578], [7.372, 3.883, 6.01], [3.384, 2.216, 8.192], [7.768, 0.681, 8.746], [3.17, 9.232, 7.497], [5.41, 7.195, 6.738], [4.034, 3.936, 10.117], [6.958, 6.429, 10.614], [0.789, 0.624, 17.027], [5.585, 6.609, 8.253], [2.811, 0.039, 6.604], [4.351, 0.341, 16.762], [9.612, 7.793, 7.018], [8.996, 4.578, 7.894], [4.389, 8.449, 6.806], [5.712, 3.369, 8.106], [7.798, 9.334, 13.566], [4.383, 0.196, 24.018], [4.65, 1.297, 19.438], [5.855, 0.197, 22.634], [3.077, 7.372, 20.234], [3.09, 8.953, 24.391], [8.375, 7.195, 22.439], [9.592, 5.609, 20.26], [4.322, 5.964, 19.301], [1.449, 8.502, 12.171], [8.378, 3.696, 22.44], [1.066, 10.431, 18.441], [4.383, 3.696, 24.021], [6.967, 5.449, 22.925], [7.056, 10.015, 18.353], [1.227, 3.884, 16.162], [5.85, 7.197, 22.631], [0.284, 1.946, 24.442], [0.283, 8.948, 24.444], [0.656, 10.552, 20.309], [1.902, 5.49, 20.808], [3.39, 6.326, 17.288], [9.573, 9.069, 19.589], [6.975, 2.016, 20.769], [3.13, 0.197, 22.433], [5.531, 8.945, 24.446], [1.715, 8.977, 20.811], [9.635, 3.696, 24.022], [7.828, 7.297, 18.594], [1.716, 5.451, 22.919], [1.096, 2.181, 17.214], [7.005, 5.587, 20.768], [3.115, 4.18, 17.255], [1.72, 1.948, 22.918], [0.599, 7.2, 22.628], [9.699, 2.876, 19.899], [6.97, 1.946, 22.926], [2.082, 8.815, 14.022], [1.516, 1.799, 20.772], [8.617, 9.06, 17.677], [7.972, 3.627, 20.288], [5.855, 3.697, 22.634], [9.681, 0.25, 16.65], [1.719, 8.949, 22.917], [0.604, 0.198, 22.628], [0.282, 5.448, 24.444], [5.528, 5.448, 24.447], [7.48, 5.699, 15.68], [0.529, 4.372, 19.829], [9.633, 7.197, 24.021], [8.381, 0.19, 22.441], [4.483, 5.97, 14.736], [2.334, 3.779, 14.424], [4.543, 8.737, 19.883], [8.674, 7.473, 20.441], [3.128, 3.699, 22.437], [9.638, 0.194, 24.02], [8.341, 5.449, 24.395], [8.344, 1.949, 24.396], [9.062, 5.337, 16.874], [3.088, 5.453, 24.39], [5.477, 6.565, 17.036], [7.133, 8.822, 20.853], [6.968, 8.947, 22.924], [3.123, 7.206, 22.435], [0.602, 3.699, 22.629], [3.091, 1.95, 24.39], [4.38, 7.199, 24.019], [5.532, 1.946, 24.447], [6.267, 6.027, 18.884], [0.31, 4.729, 17.9], [8.341, 8.946, 24.397], [5.856, 10.208, 19.889], [8.524, 3.054, 16.568], [0.649, 8.01, 15.442], [8.093, 10.148, 11.181], [2.789, 5.505, 14.02], [1.758, 10.456, 15.93], [1.985, 5.94, 15.781], [9.747, 7.379, 16.826], [8.052, 2.565, 13.756], [10.133, 4.796, 15.398], [0.538, 5.276, 11.636], [3.536, 9.788, 15.488], [7.468, 8.422, 15.957], [0.103, 2.06, 14.785], [8.707, 1.779, 15.372], [7.421, 4.498, 18.432], [6.173, 6.855, 15.167], [9.886, 0.315, 13.129], [3.949, 2.599, 20.776], [3.443, 8.125, 16.306], [2.161, 7.183, 18.527], [3.915, 2.279, 17.248], [1.394, 6.485, 13.005]]}, "run_times": ["melt and quench of 2 cells with the learned potential PET-MAD, 64 runs (166 atoms): 2,967 to 5,848 s each on 4 vCPUs (AMD EPYC, Intel Xeon).", "r²SCAN relaxation, 120 runs (166 atoms): 178 to 1,209 s each on 16 vCPUs (AMD EPYC, Intel Xeon).", "HSE06 single point, 3 runs (166 atoms): 631 to 930 s each on 16 vCPUs (AMD EPYC, Intel Xeon)."]}